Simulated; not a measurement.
{"film": "amorphous In–Ga–Zn oxide (In:Ga:Zn = 3:2:1)", "defect": "one H in an oxygen vacancy", "method": "Plane-wave PAW DFT in VASP 6.6.1, with the potentials In_d, Ga_d_GW, Zn, O and H, at 450 eV, in a periodic amorphous cell of about 72 metal atoms, made self-consistent at the one k-point (¼, ¼, ¼). Each run begins with a rough one in PBEsol, which in a charged cell gives a BRMIX warning, as it starts from neutral atoms. Every run is a single point at a structure that r²SCAN relaxed in our DFT code, in a cell that a learned potential had quenched. A defect's structure is a minimum from a search about one site. It needn't be the lowest there, nor its charge the stable one. The cell has one defect for about 100 O, and a uniform background cancels any charge. Its O are matched to the perfect film's by the least movement, which also names any vacant site, and a distance from the defect is from the nearest of that site and its H. r²SCAN and LAK are meta-GGAs, and HSE06 is a screened hybrid. A quadrupole coupling, as NMR sees it, is C_Q = eQV_zz/h, where V_zz is the largest principal value in size of the electric field gradient at the nucleus, with the atoms at rest and no spin. η is that tensor's asymmetry, from 0 to 1, and near 1 the sign of C_Q means little. Q is 2.85783 for ²H, −25.58 for ¹⁷O, 772 for ¹¹⁵In, 107 for ⁷¹Ga and 122 for ⁶⁷Zn, in mb (Pyykkö, Mol. Phys. 116, 1328, 2018), the last good to 8%. The cores are frozen, so their polarisation is left out. The atoms described are any H, any hydroxyl's O, the nearest metal to any H on metal and, where electrons are trapped, the nearby metal or pair of metals whose spheres gain most s electrons in r²SCAN. Beside an H, those must also match the metals that hold the electrons in our DFT code. If that leaves no O or no metal, the most changed one is added, which is that within 4 Å whose 1s level the defect moves most, up or down. In, Ga and Zn count as bonded to O within 2.65, 2.35 and 2.5 Å, and to H within 2.45, 2.2 and 2.25, and H to O within 1.3.", "film's_making": "The film is modelled by 8 cubic, periodic and stoichiometric cells of 174 atoms, with no surface and no hydrogen of their own. A learned potential cooled each from a melt, at 10 K/ps from 1,900 to 700 K, at no pressure. r²SCAN relaxed the cells to zero pressure, though a cube keeps a shear stress of about 1 GPa, and aged them: it put a vacancy (neutral, and +2) or a proton at each O, or a hydride beside each metal atom, relaxed, undid that and relaxed again, and kept any form that was over 0.04 eV lower with no O–O or metal–metal bond. A wider search can still find lower ones. A sputtered or ALD film isn't made so, and its structure may differ.", "known_errors": "Against PySCF's r²SCAN with all electrons in 11 small molecules, the gradients at In, Ga and Zn were on average 10 to 12% too small with the usual potentials, and 2 to 4% with semicore ones, which free the next s and p shells. With either they were about 4% too small at O, and 3% too large at H. In four cells of amorphous InGaZnO₄, semicore potentials raised In's by 10%, Ga's by 9% and Zn's by 4%. No value here is corrected for that. In five defects' cells with the usual potentials, a cutoff of 600 eV or four k-points moved an element's in r²SCAN by under 1% on average. No larger cell was tried, and no second code has repeated a film.", "lab_check": "Against seven measured couplings of Zn, Ga and O in crystalline oxides and hydroxides, r²SCAN's median miss was 20%, which misses our bar of 15%, LAK's 20% and HSE06's 18%. r²SCAN's were 20 to 26% too small at three Ga, 43% at the one Zn, and up to 17% too large at three O. With semicore potentials, which we tried afterwards, its median miss was 18%. We found none at In or H, or in a film.", "series": "Quadrupole couplings: single H atoms in oxygen vacancies in amorphous In–Ga–Zn oxide (In:Ga:Zn = 3:2:1)", "cell": {"name": "cell 2, site 109", "atoms_with_no_defect": "In36 Ga24 Zn12 O102", "side_Å": 13.08, "film's_density_g/cm³": 6.15}, "charge": "−1", "hydrogen_is": "H on metal", "metals_about_the_vacant_site_in_the_perfect_film": "In3Ga", "atoms_within_4_Å_of_the_defect_or_described_below,_by_their_numbers_in_this_cell,_xyz_in_Å": "the vacant site: 0.29 -0.14 -0.02; H 173: 0.00 0.00 0.00; In 13: -1.59 0.97 0.55; Ga 37: 1.28 1.46 -0.66; In 21: -0.56 -0.83 -2.06; O 126: 2.68 0.20 -0.53; O 152: 0.40 1.04 -2.34; O 99: -0.30 2.59 -0.14; O 113: 0.86 -2.24 1.68; O 77: -2.37 0.27 -1.47; In 26: 2.70 -1.40 0.83; O 125: 1.75 2.00 1.25; O 119: -0.71 -2.70 -1.05; O 158: -2.83 -0.67 0.92; O 144: -1.10 1.73 2.50; O 135: 1.24 -1.74 -2.77; Zn 69: -0.47 -3.43 0.96; Zn 64: 0.31 3.11 1.80; In 35: 1.25 -3.45 -1.64; O 92: 3.11 -0.41 2.63; O 109: 2.45 2.85 -1.34; Ga 53: 3.16 1.35 2.20; O 132: 2.69 -3.29 -0.13; In 0: -6.09 -1.22 1.06", "about_this_form": ["In r²SCAN this form's highest filled level lies over the conduction edge or within 0.3 eV of it, so in a larger cell the band may take its electrons.", "Its H is bonded as at charge +1, and metals nearby trap the two further electrons. Except in Ga-rich films with no In, such forms nearly always lie over their site's form at +1 in HSE06, even with the Fermi level at the conduction edge.", "The film doesn't go back once this defect is undone, so its changes include a lasting rearrangement."], "nuclei": [{"nucleus": "²H of atom 173", "is": "an H on metal", "neighbours_(and_how_many_O_each_metal_has)": "In at 1.94 Å (5 O), Ga at 2.05 Å (5 O), In at 2.29 Å (5 O); nearest O at 2.59 and 2.61 Å", "C_Q_MHz": {"r²SCAN": 0.023, "LAK": 0.024, "HSE06": 0.024}, "η": {"r²SCAN": 0.53, "LAK": 0.53, "HSE06": 0.56}}, {"nucleus": "¹⁷O of atom 119", "is": "the most changed O within 4 Å", "neighbours_(and_how_many_O_each_metal_has)": "In at 2.13 Å (5 O), Zn at 2.15 Å (4 O), In at 2.17 Å (5 O), In at 2.18 Å (5 O)", "from_the_defect_Å": 2.94, "in_the_perfect_film": "In at 2.10 Å (5 O), In at 2.13 Å (6 O), In at 2.15 Å (5 O)", "moved_from_there_Å": 0.19, "in_the_perfect_film_in_r²SCAN": {"C_Q_MHz": 4.61, "η": 0.49}, "C_Q_MHz": {"r²SCAN": 3.24, "LAK": 2.94, "HSE06": 3.46}, "η": {"r²SCAN": 0.16, "LAK": 0.13, "HSE06": 0.18}}, {"nucleus": "¹¹⁵In of atom 13", "is": "the nearest metal to an H on metal", "neighbours": "O at 2.08, 2.16, 2.18, 2.18 and 2.28 Å; H at 1.94 Å; nearest metal Ga at 3.09 Å", "from_the_defect_Å": 1.94, "in_the_perfect_film": "O at 2.13, 2.13, 2.15, 2.18, 2.21 and 2.29 Å; nearest metal Ga at 3.01 Å", "moved_from_there_Å": 0.15, "in_the_perfect_film_in_r²SCAN": {"C_Q_MHz": 141, "η": 0.48}, "C_Q_MHz": {"r²SCAN": 160, "LAK": 158, "HSE06": 169}, "η": {"r²SCAN": 0.56, "LAK": 0.57, "HSE06": 0.6}}, {"nucleus": "¹¹⁵In of atom 0", "is": "a metal with a share of the trapped electrons", "neighbours": "O at 2.20, 2.22, 2.23, 2.41 and 2.61 Å; nearest metal Ga at 2.82 Å", "from_the_defect_Å": 6.3, "in_the_perfect_film": "O at 1.99, 2.02, 2.08 and 2.17 Å; nearest metal Ga at 3.09 Å", "moved_from_there_Å": 1.37, "s_electrons_gained_in_r²SCAN": 0.1, "in_the_perfect_film_in_r²SCAN": {"C_Q_MHz": -341, "η": 0.81}, "C_Q_MHz": {"r²SCAN": 226, "LAK": 232, "HSE06": 243}, "η": {"r²SCAN": 0.75, "LAK": 0.86, "HSE06": 0.83}}], "other_atoms_within_4_Å": {"columns": "the atom (and its neighbours), its distance from the defect in Å, C_Q in MHz in the perfect film in r²SCAN, the same here in r²SCAN, LAK and HSE06, and η here in r²SCAN", "rows": ["Ga 37 (5 O and 1 H, was 6 O) 1.98 7.0 -11.8 -11.9 -12.2 0.98", "In 21 (5 O and 1 H, was 6 O) 2.29 -121 190 189 200 0.80", "O 126 (In2Ga, was In2GaZn) 2.47 3.99 5.04 4.69 5.25 0.62", "O 152 (InGa2) 2.59 -4.66 -4.48 -4.29 4.67 0.97", "O 99 (In2GaZn) 2.61 -2.97 -3.00 -2.82 -3.19 0.45", "O 113 (In2Zn) 2.77 5.32 5.34 4.91 5.58 0.34", "O 77 (In3Ga) 2.80 2.26 1.73 1.61 1.86 0.70", "In 26 (5 O) 2.85 -178 239 235 247 0.53", "O 125 (Ga2Zn) 2.88 4.02 3.52 3.25 3.68 0.90", "O 158 (InGa2) 3.05 6.29 5.80 5.39 6.00 0.51", "O 144 (In2GaZn) 3.24 -3.73 -3.89 -3.62 -4.10 0.11", "O 135 (In2Ga) 3.32 5.23 5.75 5.22 6.05 0.35", "Zn 69 (4 O) 3.52 24.3 19.8 20.3 20.4 0.91", "Zn 64 (5 O) 3.61 24.8 29.4 29.7 29.5 0.82", "In 35 (5 O) 3.81 -214 -225 -222 -240 0.54", "O 92 (In2Ga) 3.89 4.59 4.72 4.38 4.95 0.23", "O 109 (In3Ga) 3.91 1.93 1.34 -1.31 1.43 0.95", "Ga 53 (4 O) 3.92 23.5 13.1 13.2 13.7 0.73", "O 132 (In3Zn) 3.97 3.97 3.41 3.20 3.56 0.53"]}, "run_times": ["r²SCAN ground state, with core levels and field gradients, in VASP, 2 runs (174 atoms): 562 to 671 s each on 16 vCPUs (AMD EPYC, Intel Xeon).", "LAK ground state, with core levels and field gradients, in VASP (174 atoms): 845 s on 16 vCPUs (AMD EPYC).", "HSE06 ground state, with core levels and field gradients, in VASP (174 atoms): 3,298 s on 16 vCPUs (Intel Xeon)."]}